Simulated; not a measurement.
{"formula": "CoRh2Zn", "space_group": "P4/mmm", "property": "magnetic ground state among collinear orders", "method": {"name": "r²SCAN", "program": "dft", "known_error": "On metals of V to Ni other than oxides and halides in our tests, it told rightly whether a magnet has a net moment or is an antiferromagnet in 82 of 96, made strong magnets' net moments 14% too large on average, and gave moments to 13 of 22 that have no magnetic order. Its competing phases and elements may have used one too. Put on one zero, their energies agreed within 0.13 meV per atom in nine of ten, but about one magnetic run in fifty ended in another state."}, "notes": ["The moments are spins alone, and a site's is that within a sphere whose radius is about 0.4 of its atom's shortest bond.", "Moments that are too large can reverse the polarisation's sign, as they do in iron.", "r²SCAN puts the magnetic metals Cr, Fe and Co too low in energy beside many of their compounds, so one that has been made can seem unstable, most of all where that element is among its competing phases.", "In our tests r²SCAN made most magnetic metals' net moments too large, a few by over half. A weak moment can be several times too large, and even a large one may not be real."], "caution": "Some of these results are doubtful; see the notes after them.", "structure": {"cell": {"a": 2.985, "c": 5.922}, "sites": [["Co", "1a", 0, 0, 0], ["Rh", "2h", 0.5, 0.5, 0.2434], ["Zn", "1b", 0, 0, 0.5]], "relaxed_in": "r²SCAN", "starting_structure": "a calculated one from the Alexandria database"}, "values": {"magnetic_order": "ferromagnetic", "kind_of_order_is_decided_in_this_method": true, "net_moment_μB_per_formula_unit": 3.85, "magnetisation_T": 0.85, "site_moments_μB": {"Co": 2.45, "Rh": 0.76}, "spin_polarisation_at_fermi_level_percent": -75, "list_of_orders": [{"order": "parallel spins", "energy_meV_per_magnetic_atom": 0}, {"order": "spins opposed in none of the Co–Co pairs at 2.99 Å and half at 5.92 Å", "energy_meV_per_magnetic_atom": 32}, {"order": "spins opposed in none of the Co–Co pairs at 2.99 Å and all at 5.92 Å", "energy_meV_per_magnetic_atom": 67}, {"order": "spins opposed in all of the Co–Co pairs at 2.99 Å and none at 5.92 Å", "energy_meV_per_magnetic_atom": 205}]}, "ground_state": {"method": "r²SCAN", "program": "dft", "energy_above_hull_meV_per_atom": 16}, "notes_on_the_results": {"notes": ["By their coarse meshes of k-points, the list's energies can be several meV off.", "The polarisation is averaged over about 0.1 eV, and is negative since it favours the minority spin.", "This is the lowest state found from ten collinear starts. The list's distances and energies, per Co, are from rougher runs with fewer k-points, on the structure relaxed from parallel spins. With the two compared states relaxed and with the full k-points, the best other state of short period (spins opposed in none of the pairs at 2.99 Å and all at 5.92 Å) lies 64 meV per Co higher. An order that turns over less often, as with two layers up and two down, or unevenly, as with one spin in four, lies closer to parallel spins, at +30 meV per Co with the full k-points, but isn't counted as the best other state. The list leaves out further states, from +213 up.", "The ground state leaves out spin–orbit coupling, which is strong on Rh, and can change or remove the moments, and with them the order and any gap."]}}